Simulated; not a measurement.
{"series": "Responses to fields and strains: GaN with n Sc on cation sites, in a cell of 48 formula units, as a film at 0% strain", "what_changes": "the number n", "about": "These values are gathered from the members' own records, and the series may have further members that aren't given here. A pair of members is compared in the methods that have both. The methods disagree on it if two put it in opposite orders, each by more than any stated margin, and it's otherwise too close to tell if one is within that margin. Signs are counted likewise. A percentage is null where the mean size is within the margin. Agreement between methods doesn't show that they're right.", "quantities": [{"quantity": "the wurtzite phase's static permittivity along c", "methods_and_checks": ["DFT, for one domain at 0 K, from structures that the learned potential PET-MAD proposed. Each functional has its own relaxations. Against measurements, the static permittivity of stress-free cells in r²SCAN+rVV10 had errors of +0 to +1% (2 values) in GaN."], "members": [{"member": "n = 0 (Ga48N48)", "r²SCAN+rVV10": 10.54, "r²SCAN": 10.63, "PBEsol": 11.19, "LDA": 10.7}, {"member": "n = 4 (Ga44Sc4N48)", "r²SCAN+rVV10": 11.1, "r²SCAN": 11.19, "PBEsol": 11.75, "LDA": 11.29}, {"member": "n = 8 (Ga40Sc8N48)", "r²SCAN+rVV10": 11.7, "r²SCAN": 11.78, "PBEsol": 12.37, "LDA": 11.94}, {"member": "n = 12 (Ga36Sc12N48)", "r²SCAN+rVV10": 12.5, "r²SCAN": 12.57, "PBEsol": 13.21, "LDA": 12.82}, {"member": "n = 16 (Ga32Sc16N48)", "r²SCAN+rVV10": 13.15, "r²SCAN": 13.19, "PBEsol": 13.89, "LDA": 13.53}, {"member": "n = 20 (Ga28Sc20N48)", "r²SCAN+rVV10": 13.78, "r²SCAN": 13.78, "PBEsol": 14.56, "LDA": 14.26}, {"member": "n = 24 (Ga24Sc24N48)", "r²SCAN+rVV10": 15.6, "r²SCAN": 15.33, "PBEsol": 16.47, "LDA": 16.61}], "agreement": {"margin": 0.05, "all methods": {"on_each_member's_sign": {"agree": 7, "disagree": 0}, "on_each_pair's_order": {"agree": 21, "disagree": 0}}, "r²SCAN against r²SCAN+rVV10": {"on_each_member's_sign": {"agree": 7, "disagree": 0}, "on_each_pair's_order": {"agree": 21, "disagree": 0}, "mean_difference": 0.0143, "mean_absolute_difference_as_percent_of_the_mean_size": 0.7, "mean_absolute_difference_in_changes_between_members_as_percent_of_their_mean_size": 5.9}, "PBEsol against r²SCAN+rVV10": {"on_each_member's_sign": {"agree": 7, "disagree": 0}, "on_each_pair's_order": {"agree": 21, "disagree": 0}, "mean_difference": 0.724, "mean_absolute_difference_as_percent_of_the_mean_size": 5.7, "mean_absolute_difference_in_changes_between_members_as_percent_of_their_mean_size": 4.5}, "LDA against r²SCAN+rVV10": {"on_each_member's_sign": {"agree": 7, "disagree": 0}, "on_each_pair's_order": {"agree": 21, "disagree": 0}, "mean_difference": 0.397, "mean_absolute_difference_as_percent_of_the_mean_size": 3.1, "mean_absolute_difference_in_changes_between_members_as_percent_of_their_mean_size": 14.9}}}, {"quantity": "the wurtzite phase's e33, in C/m²", "methods_and_checks": ["DFT, for one domain at 0 K, from structures that the learned potential PET-MAD proposed. Each functional has its own relaxations. This quantity wasn't checked against measurements in GaN."], "members": [{"member": "n = 0 (Ga48N48)", "r²SCAN+rVV10": 0.79, "r²SCAN": 0.73, "PBEsol": 0.75, "LDA": 0.81}, {"member": "n = 4 (Ga44Sc4N48)", "r²SCAN+rVV10": 0.99, "r²SCAN": 0.92, "PBEsol": 0.95, "LDA": 1.02}, {"member": "n = 8 (Ga40Sc8N48)", "r²SCAN+rVV10": 1.21, "r²SCAN": 1.13, "PBEsol": 1.16, "LDA": 1.24}, {"member": "n = 12 (Ga36Sc12N48)", "r²SCAN+rVV10": 1.52, "r²SCAN": 1.43, "PBEsol": 1.48, "LDA": 1.58}, {"member": "n = 16 (Ga32Sc16N48)", "r²SCAN+rVV10": 1.75, "r²SCAN": 1.64, "PBEsol": 1.71, "LDA": 1.83}, {"member": "n = 20 (Ga28Sc20N48)", "r²SCAN+rVV10": 1.99, "r²SCAN": 1.86, "PBEsol": 1.96, "LDA": 2.11}, {"member": "n = 24 (Ga24Sc24N48)", "r²SCAN+rVV10": 2.75, "r²SCAN": 2.52, "PBEsol": 2.76, "LDA": 3.08}], "agreement": {"margin": 0.015, "all methods": {"on_each_member's_sign": {"agree": 7, "disagree": 0}, "on_each_pair's_order": {"agree": 21, "disagree": 0}}, "r²SCAN against r²SCAN+rVV10": {"on_each_member's_sign": {"agree": 7, "disagree": 0}, "on_each_pair's_order": {"agree": 21, "disagree": 0}, "mean_difference": -0.11, "mean_absolute_difference_as_percent_of_the_mean_size": 7.0, "mean_absolute_difference_in_changes_between_members_as_percent_of_their_mean_size": 7.8}, "PBEsol against r²SCAN+rVV10": {"on_each_member's_sign": {"agree": 7, "disagree": 0}, "on_each_pair's_order": {"agree": 21, "disagree": 0}, "mean_difference": -0.0329, "mean_absolute_difference_as_percent_of_the_mean_size": 2.3, "mean_absolute_difference_in_changes_between_members_as_percent_of_their_mean_size": 2.4}, "LDA against r²SCAN+rVV10": {"on_each_member's_sign": {"agree": 7, "disagree": 0}, "on_each_pair's_order": {"agree": 21, "disagree": 0}, "mean_difference": 0.0957, "mean_absolute_difference_as_percent_of_the_mean_size": 6.1, "mean_absolute_difference_in_changes_between_members_as_percent_of_their_mean_size": 13.8}}}, {"quantity": "the wurtzite phase's d33 with its plane clamped, in pm/V", "methods_and_checks": ["DFT, for one domain at 0 K, from structures that the learned potential PET-MAD proposed. Each functional has its own relaxations. This quantity wasn't checked against measurements in GaN."], "members": [{"member": "n = 0 (Ga48N48)", "r²SCAN+rVV10": 1.96, "r²SCAN": 1.82, "PBEsol": 1.96, "LDA": 1.98}, {"member": "n = 4 (Ga44Sc4N48)", "r²SCAN+rVV10": 2.8, "r²SCAN": 2.64, "PBEsol": 2.83, "LDA": 2.85}, {"member": "n = 8 (Ga40Sc8N48)", "r²SCAN+rVV10": 3.89, "r²SCAN": 3.67, "PBEsol": 3.94, "LDA": 3.98}, {"member": "n = 12 (Ga36Sc12N48)", "r²SCAN+rVV10": 5.64, "r²SCAN": 5.31, "PBEsol": 5.77, "LDA": 5.88}, {"member": "n = 16 (Ga32Sc16N48)", "r²SCAN+rVV10": 7.49, "r²SCAN": 6.95, "PBEsol": 7.68, "LDA": 7.9}, {"member": "n = 20 (Ga28Sc20N48)", "r²SCAN+rVV10": 9.93, "r²SCAN": 9.08, "PBEsol": 10.27, "LDA": 10.81}, {"member": "n = 24 (Ga24Sc24N48)", "r²SCAN+rVV10": 18.4, "r²SCAN": 16.06, "PBEsol": 19.7, "LDA": 22.34}], "agreement": {"margin": 0.05, "all methods": {"on_each_member's_sign": {"agree": 7, "disagree": 0}, "on_each_pair's_order": {"agree": 21, "disagree": 0}}, "r²SCAN against r²SCAN+rVV10": {"on_each_member's_sign": {"agree": 7, "disagree": 0}, "on_each_pair's_order": {"agree": 21, "disagree": 0}, "mean_difference": -0.654, "mean_absolute_difference_as_percent_of_the_mean_size": 9.1, "mean_absolute_difference_in_changes_between_members_as_percent_of_their_mean_size": 12.4}, "PBEsol against r²SCAN+rVV10": {"on_each_member's_sign": {"agree": 7, "disagree": 0}, "on_each_pair's_order": {"agree": 21, "disagree": 0}, "mean_difference": 0.291, "mean_absolute_difference_as_percent_of_the_mean_size": 4.1, "mean_absolute_difference_in_changes_between_members_as_percent_of_their_mean_size": 6.9}, "LDA against r²SCAN+rVV10": {"on_each_member's_sign": {"agree": 7, "disagree": 0}, "on_each_pair's_order": {"agree": 21, "disagree": 0}, "mean_difference": 0.804, "mean_absolute_difference_as_percent_of_the_mean_size": 11.2, "mean_absolute_difference_in_changes_between_members_as_percent_of_their_mean_size": 20.5}}}, {"quantity": "the wurtzite phase's thickness coupling kt², in %", "methods_and_checks": ["DFT, for one domain at 0 K, from structures that the learned potential PET-MAD proposed. Each functional has its own relaxations. This quantity wasn't checked against measurements in GaN."], "members": [{"member": "n = 0 (Ga48N48)", "r²SCAN+rVV10": 1.6, "r²SCAN": 1.4, "PBEsol": 1.5, "LDA": 1.7}, {"member": "n = 4 (Ga44Sc4N48)", "r²SCAN+rVV10": 2.7, "r²SCAN": 2.4, "PBEsol": 2.5, "LDA": 2.8}, {"member": "n = 8 (Ga40Sc8N48)", "r²SCAN+rVV10": 4.3, "r²SCAN": 3.8, "PBEsol": 4.0, "LDA": 4.5}, {"member": "n = 12 (Ga36Sc12N48)", "r²SCAN+rVV10": 7.2, "r²SCAN": 6.4, "PBEsol": 6.8, "LDA": 7.6}, {"member": "n = 16 (Ga32Sc16N48)", "r²SCAN+rVV10": 10.1, "r²SCAN": 8.9, "PBEsol": 9.6, "LDA": 10.8}, {"member": "n = 20 (Ga28Sc20N48)", "r²SCAN+rVV10": 13.9, "r²SCAN": 12.1, "PBEsol": 13.5, "LDA": 15.3}, {"member": "n = 24 (Ga24Sc24N48)", "r²SCAN+rVV10": 26.8, "r²SCAN": 23.0, "PBEsol": 27.1, "LDA": 31.9}], "agreement": {"margin": 0.15, "all methods": {"on_each_member's_sign": {"agree": 7, "disagree": 0}, "on_each_pair's_order": {"agree": 21, "disagree": 0}}, "r²SCAN against r²SCAN+rVV10": {"on_each_member's_sign": {"agree": 7, "disagree": 0}, "on_each_pair's_order": {"agree": 21, "disagree": 0}, "mean_difference": -1.23, "mean_absolute_difference_as_percent_of_the_mean_size": 12.9, "mean_absolute_difference_in_changes_between_members_as_percent_of_their_mean_size": 14.0}, "PBEsol against r²SCAN+rVV10": {"on_each_member's_sign": {"agree": 7, "disagree": 0}, "on_each_pair's_order": {"agree": 21, "disagree": 0}, "mean_difference": -0.229, "mean_absolute_difference_as_percent_of_the_mean_size": 3.3, "mean_absolute_difference_in_changes_between_members_as_percent_of_their_mean_size": 3.1}, "LDA against r²SCAN+rVV10": {"on_each_member's_sign": {"agree": 7, "disagree": 0}, "on_each_pair's_order": {"agree": 21, "disagree": 0}, "mean_difference": 1.14, "mean_absolute_difference_as_percent_of_the_mean_size": 12.0, "mean_absolute_difference_in_changes_between_members_as_percent_of_their_mean_size": 17.4}}}, {"quantity": "the wurtzite phase's C33, in GPa", "methods_and_checks": ["DFT, for one domain at 0 K, from structures that the learned potential PET-MAD proposed. Each functional has its own relaxations. Against measurements, the stiffness of stress-free cells in r²SCAN+rVV10 had errors of −2 to +5% (5 values) in GaN."], "members": [{"member": "n = 0 (Ga48N48)", "r²SCAN+rVV10": 404.0, "r²SCAN": 399.0, "PBEsol": 382.0, "LDA": 409.0}, {"member": "n = 4 (Ga44Sc4N48)", "r²SCAN+rVV10": 353.0, "r²SCAN": 350.0, "PBEsol": 335.0, "LDA": 357.0}, {"member": "n = 8 (Ga40Sc8N48)", "r²SCAN+rVV10": 310.0, "r²SCAN": 309.0, "PBEsol": 294.0, "LDA": 312.0}, {"member": "n = 12 (Ga36Sc12N48)", "r²SCAN+rVV10": 269.0, "r²SCAN": 270.0, "PBEsol": 256.0, "LDA": 269.0}, {"member": "n = 16 (Ga32Sc16N48)", "r²SCAN+rVV10": 234.0, "r²SCAN": 236.0, "PBEsol": 222.0, "LDA": 232.0}, {"member": "n = 20 (Ga28Sc20N48)", "r²SCAN+rVV10": 201.0, "r²SCAN": 205.0, "PBEsol": 191.0, "LDA": 196.0}, {"member": "n = 24 (Ga24Sc24N48)", "r²SCAN+rVV10": 150.0, "r²SCAN": 157.0, "PBEsol": 140.0, "LDA": 138.0}], "agreement": {"margin": 1.5, "all methods": {"on_each_member's_sign": {"agree": 7, "disagree": 0}, "on_each_pair's_order": {"agree": 21, "disagree": 0}}, "r²SCAN against r²SCAN+rVV10": {"on_each_member's_sign": {"agree": 7, "disagree": 0}, "on_each_pair's_order": {"agree": 21, "disagree": 0}, "mean_difference": 0.714, "mean_absolute_difference_as_percent_of_the_mean_size": 1.2, "mean_absolute_difference_in_changes_between_members_as_percent_of_their_mean_size": 4.6}, "PBEsol against r²SCAN+rVV10": {"on_each_member's_sign": {"agree": 7, "disagree": 0}, "on_each_pair's_order": {"agree": 21, "disagree": 0}, "mean_difference": -14.4, "mean_absolute_difference_as_percent_of_the_mean_size": 5.3, "mean_absolute_difference_in_changes_between_members_as_percent_of_their_mean_size": 4.9}, "LDA against r²SCAN+rVV10": {"on_each_member's_sign": {"agree": 7, "disagree": 0}, "on_each_pair's_order": {"agree": 21, "disagree": 0}, "mean_difference": -1.14, "mean_absolute_difference_as_percent_of_the_mean_size": 1.6, "mean_absolute_difference_in_changes_between_members_as_percent_of_their_mean_size": 6.4}}}]}